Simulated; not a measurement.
{"formula": "ZnGa2Se4", "space_group": "I-4", "property": "relaxed structure and ground state", "method": {"name": "optB86b-vdW", "program": "VASP 6.6.1", "in_general": "The crystal is relaxed with density functional theory in VASP, a plane-wave PAW code, using optB86b-vdW, a nonlocal van der Waals functional, with spin. DFT starts from a learned potential's guess (PET-MAD or PET-OMat) where that lies near the starting structure, and from the starting structure too where the guess goes far. A few collinear magnetic orders are tried wherever a moment survives, and the relaxation keeps the starting symmetry unless such an order lowers it. All this is at 0 K, for perfectly ordered crystals, without zero-point energy, spin–orbit coupling or a Hubbard U. VASP gives the energies, forces and stresses, and our own optimiser moves the atoms and the cell, with the stress corrected for the finite cutoff."}, "structure": {"cell": {"a": 5.552, "c": 10.954}, "sites": [["Zn", "2a", 0, 0, 0], ["Ga", "2b", 0, 0, 0.5], ["Ga", "2c", 0, 0.5, 0.25], ["Se", "8g", 0.2302, 0.2647, 0.6349]], "relaxed_in": "optB86b-vdW", "starting_structure": "a calculated one from the Materials Project", "before_relaxation": {"space_group": "I-4", "cell": {"a": 5.561, "c": 10.953}, "sites": [["Zn", "2a", 0, 0, 0], ["Ga", "2b", 0, 0, 0.5], ["Ga", "2c", 0, 0.5, 0.25], ["Se", "8g", 0.2357, 0.2572, 0.6322]]}}, "values": {"volume_Å3_per_atom": 24.12, "density_g_per_cm3": 5.12, "formation_energy_eV_per_atom": -0.624, "band_gap_eV": 1.36, "least_direct_gap_eV": 1.36, "magnetic_order": "none"}, "notes_on_the_results": {"notes": ["Relaxed ZnGa₂Se₄: space group I-4, 7 atoms in the primitive cell, 24.12 Å³ per atom, 5.12 g/cm³", "Neighbours: Zn has 4 Se at 2.48 Å [ZnSe₄ tetrahedron]. Ga1 has 4 Se at 2.44 Å [GaSe₄ tetrahedron]. Ga2 has 4 Se at 2.45 Å [GaSe₄ tetrahedron, angles 105 to 118°]. Se has 2 Ga at 2.44 and 2.45 Å and 1 Zn at 2.48 Å. The shortest Zn–Ga distance is 3.90 Å and Ga–Ga 3.90 Å.", "Formation energy: −0.624 eV per atom, from hcp Zn (space group P6_3/mmc), α-Ga (space group Cmce) and trigonal Se (space group P3_121).", "Magnetism: no moments survive from a start with parallel spins.", "Band gap (optB86b-vdW): 1.36 eV, direct, at Γ."]}, "run_times": {"this_calculation": ["VASP, optB86b-vdW single point, 2 runs (7 atoms): 25 s (32 k-points, spin-polarised, light settings) and 30 s (128 k-points) on 16 vCPUs.", "The learned potential PET-OMat, finite-difference Hessian to precondition DFT's relaxation (7 atoms): 11 s on 4 vCPUs (AMD EPYC).", "VASP, optB86b-vdW relaxation (7 atoms, 32 k-points, 3 steps): 53 s on 16 vCPUs (Intel Xeon).", "VASP, optB86b-vdW single point with band energies (7 atoms, 4×4×4 k-mesh, bands at 93 k-points): 48 s on 16 vCPUs (Intel Xeon).", "Together these used 42 vCPU-minutes."]}}